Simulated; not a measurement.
{"formula": "C4H3N2O3PZn", "space_group": "P2_1/c", "property": "spin–orbit splittings at the band edges", "method": {"name": "r²SCAN with spin–orbit coupling", "program": "dft", "known_error": "In our tests on 11 semiconductors with no atom heavier than tellurium, r²SCAN's split-off energies were typically 5% under the measured ones (in Carrier and Wei, arXiv:cond-mat/0403409), while its gaps are usually too narrow, and its spin splittings have had only one test against measurement (Sakano et al., arXiv:1205.3005)."}, "notes": ["The bands, and so the gap, were made self-consistent with spin–orbit coupling, with no atom moved.", "The crystal has an inversion, which with time reversal keeps every level twofold, so no band's spins are split.", "Coordinates of k are in the reciprocal axes of the conventional cell.", "The remaining notes are on the crystal's structure and ground state.", "The gap in r²SCAN+rVV10 is typically 20 to 30% too narrow, by our tests."], "caution": "The crystal's structure or ground state is in some doubt; see the notes after the results.", "structure": {"cell": {"a": 7.475, "b": 7.71, "c": 11.61, "beta": 118.67}, "sites": [["Zn", "4e", 0.0365, 0.2264, 0.399], ["C", "4e", 0.3134, 0.7251, 0.375], ["C", "4e", 0.3756, 0.0985, 0.1541], ["C", "4e", 0.4258, 0.5948, 0.2436], ["C", "4e", 0.4872, 0.2238, 0.0219], ["P", "4e", 0.0991, 0.6831, 0.8881], ["O", "4e", 0.0755, 0.1865, 0.7519], ["O", "4e", 0.0707, 0.6999, 0.4836], ["O", "4e", 0.1683, 0.5017, 0.9436], ["N", "4e", 0.2731, 0.664, 0.2572], ["N", "4e", 0.3325, 0.1667, 0.0379], ["H", "4e", 0.2476, 0.0529, 0.165], ["H", "4e", 0.3859, 0.5404, 0.148], ["H", "4e", 0.4486, 0.2253, 0.4258]], "relaxed_in": "r²SCAN+rVV10", "starting_structure": "a measured one from the Crystallography Open Database"}, "values": {"r²SCAN_gap_without_the_coupling_eV": 2.87, "r²SCAN_gap_with_the_coupling_eV": 2.87, "valence_top_at": "Γ", "conduction_bottom_at": "near k = (0.08, 0, −0.5)", "valence_spin_splitting_meV": 0, "valence_spin_splitting_coefficient_α_eV_Å": 0, "conduction_spin_splitting_meV": 0, "conduction_spin_splitting_coefficient_α_eV_Å": 0}, "ground_state": {"method": "r²SCAN+rVV10", "program": "dft", "energy_above_hull_meV_per_atom": 222, "magnetic_order": "none"}, "notes_on_the_results": {"notes": ["Without the coupling, neither edge is a threefold level that lies clear of the other bands, so no split-off energy is given.", "The remaining notes are on the crystal's structure and ground state.", "Its volume ends 5% smaller than in the measured structure from which it began."]}, "run_times": {"this_property": ["r²SCAN single point, 2 runs (56 atoms): 9 s (18 k-points) and 16 s (60 k-points) on 16 vCPUs (AMD EPYC).", "r²SCAN single point with band energies, 4 runs (56 atoms, 18 k-points): from 10 s (bands at 8 k-points) to 28 s (bands at 68 k-points) on 16 vCPUs (AMD EPYC), summing to 78 s.", "r²SCAN+SOC single point with band energies (56 atoms, 18 k-points, with a search for the band edges over many further k-points): 32 s on 16 vCPUs (AMD EPYC).", "Together these used 36 vCPU-minutes."]}}